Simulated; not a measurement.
{"formula": "Ti2MnNi2Al5", "space_group": "P4/mbm", "property": "relaxed structure and formation energy", "method": {"name": "r²SCAN", "program": "dft", "known_error": "On magnetic metals in our tests, it missed measured formation enthalpies by 0.08 eV per atom and volumes by 2% on average. Its competing phases and elements may have used any of our builds. Put on one zero, their energies agreed within 0.13 meV per atom in nine of ten, but about one magnetic run in fifty ended in another state."}, "notes": ["A learned potential took the relaxation's first steps, and DFT finished it. No distortion of lower symmetry was looked for, except any that an order of spins or orbitals brings, so the crystal may be unstable against one.", "The hull is built from a list of measured and predicted phases of these elements, in the same method. Most of those were relaxed by a learned potential and then loosely by DFT, which in a few left the potential's cell as it was.", "In our tests the cohesive energies of 22 transition metals missed by 0.4 eV per atom on average, and a compound carries its elements' errors in proportion.", "The states at the Fermi level are averaged over about 0.1 eV.", "A label such as Al1 counts that element's sites, in the structure's order.", "Our list of phases has no other structure of this formula, so none was compared.", "r²SCAN can give a metal moments that are too large, or that the real one lacks, and can choose the wrong order."], "caution": "Some of these results are doubtful; see the notes after them.", "values": {"formation_energy_eV_per_atom": -0.473, "energy_above_hull_meV_per_atom": 76, "cohesive_energy_eV_per_atom": 4.46, "band_gap_eV": 0.0, "states_at_fermi_level_per_eV_per_atom": 0.46, "unenhanced_sommerfeld_coefficient_mJ_per_K2_per_mol_of_atoms": 1.09, "density_g_per_cm3": 4.66, "volume_Å3_per_atom": 14.35, "magnetic_order": "antiferromagnetic", "kind_of_order_is_decided_in_this_method": false, "net_moment_μB_per_formula_unit": 0.0, "dimensions_of_bonding": 3, "is_polar": false, "nearest_neighbours_Å": {"Ni–Al": 2.39, "Ti–Ni": 2.49, "Mn–Al": 2.69}, "neighbours": {"Ti": "3 Ni (1 at 2.49 and 2 at 2.62 Å), 10 Al (2 at 2.91, 4 at 2.94 and 4 at 3.01 Å) and 2 Mn at 3.18 Å", "Mn": "8 Al at 2.69 Å and 4 Ti at 3.18 Å", "Ni": "6 Al (2 at 2.39 and 4 at 2.48 Å), 3 Ti (1 at 2.49 and 2 at 2.62 Å) and 1 Ni at 2.87 Å", "Al1": "4 Ni at 2.39 Å, 4 Al at 2.59 Å and 4 Ti at 2.91 Å", "Al2": "2 Ni at 2.48 Å, 4 Al (1 at 2.59, 2 at 2.67 and 1 at 2.78 Å), 2 Mn at 2.69 Å and 4 Ti (2 at 2.94 and 2 at 3.01 Å)"}, "shortest_distances_of_other_pairs_Å": {"Mn–Ni": 3.47, "Ti–Ti": 3.83, "Mn–Mn": 3.83}, "lowest_mixture_of_other_formulas": [{"formula": "Ti6Ni7Al16", "space_group": "Fm-3m", "share_of_atoms": 0.773, "formation_energy_eV_per_atom": -0.604, "structure_is_from": "the Materials Project"}, {"formula": "Ti3Mn8Al5", "space_group": "I4/mmm", "share_of_atoms": 0.2, "formation_energy_eV_per_atom": -0.321, "structure_is_from": "our own calculations"}, {"formula": "NiAl", "space_group": "Pm-3m", "share_of_atoms": 0.017, "formation_energy_eV_per_atom": -0.676, "structure_is_from": "the Materials Project"}, {"formula": "Ni2TiAl", "space_group": "Fm-3m", "share_of_atoms": 0.01, "formation_energy_eV_per_atom": -0.636, "structure_is_from": "the Materials Project"}], "energy_above_that_mixture_meV_per_atom": 76}, "structure": {"cell": {"a": 8.658, "c": 3.829}, "sites": [["Ti", "4g", 0.1795, 0.6795, 0], ["Mn", "2a", 0, 0, 0], ["Ni", "4g", 0.3829, 0.8829, 0], ["Al", "2c", 0, 0.5, 0.5], ["Al", "8j", 0.0647, 0.2081, 0.5]], "relaxed_in": "r²SCAN", "before_relaxation": {"source": "a calculated one from the Alexandria database", "space_group": "P4/mbm", "cell": {"a": 8.698, "c": 3.832}, "sites": [["Ti", "4g", 0.1792, 0.6792, 0], ["Mn", "2a", 0, 0, 0], ["Ni", "4g", 0.3821, 0.8821, 0], ["Al", "2c", 0, 0.5, 0.5], ["Al", "8j", 0.0646, 0.2058, 0.5]]}}, "notes_on_the_results": {"notes": ["The formation energy is relative to ω-Ti (lower in r²SCAN than its usual form), antiferromagnetic δ-Mn (lower in r²SCAN than its usual form), ferromagnetic fcc Ni and fcc Al.", "The magnetic order is undecided, since the lowest states are too close to rank with confidence."]}, "run_times": {"relaxation_and_ground_state": ["The learned potential PET-OMat, first guess at the structure, which DFT may not use (20 atoms): 8 s on 4 vCPUs (Intel Xeon).", "r²SCAN single point (20 atoms, 32 k-points, spin-polarised): 31 s on 4 vCPUs (Intel Xeon).", "r²SCAN single point, 14 runs (spin-polarised): from 11 s (20 atoms, 160 k-points, light settings) to 4.6 min (80 atoms, 108 k-points, light settings) on 16 vCPUs, summing to 10 min.", "r²SCAN relaxation, 3 runs (spin-polarised): from 23 s (20 atoms, 126 k-points, 4 steps) to 39 s (40 atoms, 72 k-points, 4 steps) on 16 vCPUs (Intel Xeon), summing to 97 s.", "r²SCAN single point with band energies (20 atoms, 320 k-points, bands at 122 k-points, spin-polarised): 47 s on 16 vCPUs (Intel Xeon).", "Together these used 3.4 vCPU-hours."]}}